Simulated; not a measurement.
{"formula": "BaFe12O19", "space_group": "P6_3/mmc", "property": "the optical frequencies, with the atoms that move in each", "method": {"name": "lattice dynamics at Γ, starting from the crystal as relaxed in revPBE+D3", "program": "our DFT code", "run_in": "revPBE+D3", "as_run": ["Our DFT code calculated the vibrations at Γ by perturbation theory in revPBE+D3, for the relaxed crystal, in its magnetic order."], "in_general": "The harmonic frequencies at the zone centre of the primitive cell are calculated in the ground state's own method and magnetic order, for a metal or an insulator. They leave out the longitudinal shift, anharmonicity and the rest of the zone, so they can't show that a crystal is stable. Against 15 or more crystals' measurements, r²SCAN's and HSE06's highest frequency was typically 2 or 3% off, more if soft. Our DFT code gives the force constants, or VASP the forces on displaced atoms, from which our own scripts take them. The scripts impose the crystal's symmetry and the acoustic sum rule, and find the modes.", "caveats": ["The ground state's runs didn't search the filling of the open d or f shell, so a state of lower energy, perhaps with a gap, may have been missed."]}, "notes": ["Our DFT code calculated the vibrations at Γ by perturbation theory in revPBE+D3, for the relaxed crystal, in its magnetic order."], "caution": "Some of these results are doubtful; see the notes after them.", "structure": {"cell": {"a": 5.862, "c": 23.149}, "sites": [["Ba", "2c", "1/3", "2/3", 0.25], ["Fe", "2a", 0, 0, 0], ["Fe", "2b", 0, 0, 0.25], ["Fe", "4f", "1/3", "2/3", 0.5263], ["Fe", "4f", "1/3", "2/3", 0.6901], ["Fe", "12k", 0.1689, 0.3378, 0.1084], ["O", "4e", 0, 0, 0.153], ["O", "4f", "1/3", "2/3", 0.055], ["O", "6h", 0.8171, 0.6342, 0.25], ["O", "12k", 0.1586, 0.3172, 0.552], ["O", "12k", 0.5009, 0.0018, 0.1507]], "relaxed_in": "revPBE+D3", "starting_structure": "a measured one from the Crystallography Open Database"}, "values": {"lowest_optical_vibration_at_Γ_in_cm⁻¹": 43, "highest_vibration_at_Γ_without_the_longitudinal_shift_in_cm⁻¹": 610}, "notes_on_the_results": {"notes": ["Optical vibrations at Γ in cm⁻¹, each with the element that has the largest share of its kinetic energy: 43 (×2, 71% Fe), 46 (95% Fe), 46 (×2, 49% Fe), 47 (90% Fe), 77 (×2, 76% Fe), 84 (×2, 64% Ba), 88 (70% Fe), 90 (76% Ba), 97 (×2, 58% Ba), 100 (91% Fe), 100 (91% Fe), 103 (95% Fe), 103 (95% Fe), 111 (78% Ba), 114 (×2, 87% Fe), 114 (×2, 75% Fe), 135 (63% Fe), 149 (×2, 90% Fe), 151 (×2, 88% Fe), 151 (×2, 85% Fe), 153 (×2, 94% Fe), 160 (×2, 76% Fe), 160 (×2, 73% Fe), 163 (×2, 92% Fe), 165 (×2, 93% Fe), 178 (77% Fe), 181 (89% Fe), 182 (96% O), 182 (96% O), 186 (91% Fe), 189 (×2, 74% Fe), 196 (×2, 77% Fe), 197 (86% Fe), 197 (82% Fe), 199 (×2, 68% Fe), 203 (81% Fe), 216 (×2, 70% O), 223 (×2, 64% O), 225 (×2, 56% Fe), 231 (×2, 87% O), 237 (×2, 57% Fe), 239 (×2, 67% O), 241 (76% Fe), 243 (100% O), 243 (100% O), 247 (×2, 87% O), 252 (×2, 93% O), 252 (×2, 92% O), 259 (×2, 73% O), 266 (65% O), 272 (86% Fe), 272 (×2, 71% Fe), 281 (100% O), 282 (100% O), 287 (76% Fe), 296 (×2, 68% Fe), 303 (×2, 53% Fe), 303 (51% Fe), 303 (78% Fe), 306 (68% Fe), 312 (75% Fe), 316 (×2, 61% O), 321 (×2, 82% O), 321 (×2, 88% O), 323 (61% Fe), 323 (×2, 73% Fe), 326 (53% Fe), 330 (70% O), 330 (×2, 56% O), 336 (×2, 73% Fe), 337 (×2, 82% O), 341 (×2, 88% O), 342 (60% O), 354 (×2, 93% O), 359 (×2, 92% O), 359 (×2, 89% O), 360 (×2, 89% O), 360 (×2, 90% O), 361 (×2, 89% O), 370 (74% O), 385 (95% O), 386 (95% O), 386 (65% O), 388 (95% O), 388 (95% O), 389 (69% O), 393 (62% O), 393 (75% O), 407 (×2, 91% O), 407 (×2, 92% O), 407 (×2, 87% O), 408 (×2, 88% O), 414 (63% O), 425 (77% O), 439 (81% O), 454 (93% O), 456 (84% O), 467 (90% O), 481 (×2, 90% O), 483 (×2, 95% O), 485 (×2, 90% O), 489 (×2, 96% O), 505 (×2, 88% O), 509 (×2, 89% O), 517 (88% O), 518 (89% O), 526 (×2, 88% O), 527 (86% O), 527 (×2, 86% O), 529 (87% O), 531 (×2, 87% O), 537 (×2, 87% O), 540 (×2, 94% O), 544 (×2, 93% O), 553 (×2, 86% O), 553 (×2, 86% O), 574 (93% O), 580 (92% O), 582 (95% O), 583 (96% O), 603 (96% O), 603 (97% O), 604 (97% O), 604 (97% O), 609 (98% O), 610 (98% O).", "Each element's frequency in cm⁻¹, if one of its atoms moved in every primitive cell, all in step, with the other atoms held, as a root mean square over sites and directions: Ba 102, Fe 252 and O 406. The root mean square of all the frequencies at Γ, with the three acoustic ones as zero, is 349 cm⁻¹."], "on_the_method": {"caveats": ["D3's coefficients change steeply with this crystal's size, which may have given it a false cell, energy, modulus or magnetic order."]}}, "run_times": {"this_calculation": ["Our DFT code, revPBE+D3 DFPT Γ-point phonons with their ground state (64 atoms, 243 k-points, spin-polarised): 19 h on 32 vCPUs (AMD EPYC)."]}}